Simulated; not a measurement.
{"formula": "Th2O(PO4)2", "space_group": "Cmce", "property": "point defect", "of": {"defect": "interstitial H"}, "method": {"name": "HSE06 supercell at one k-point, with the atoms held where r²SCAN left them after a search in PBEsol, and corrected for its size", "program": "VASP 6.6.1, with our DFT code for the band gap and the permittivities, and pydefect 0.10.1 for the correction", "known_error": "Hydrogen's levels were 0.09 eV from measured ones on average in eight semiconductors, though in wide gaps it came out deep where a shallow state is also seen."}, "notes": ["Charges from +1 to −1 were calculated, in a supercell of 104 atoms whose images lie 11.7 Å apart. There, at one mean-value k-point, away from Γ, VASP relaxed eleven defect structures with PBEsol, and then, with r²SCAN, the best at each charge that the defect held. A relaxation stops, often at its first step in the second functional, once it is predicted to gain under 4 meV more in the first or 8 meV in the second, and that gain is counted. One that runs out of steps may have up to 50 meV left. The size correction (after Kumagai and Oba) uses a static permittivity of 8.7 to 9.6 by axis.", "Only its likeliest places were calculated, so a lower one may have been missed. Only the nearest neighbours are listed, so longer bonds may be left out.", "The remaining notes are on the crystal's structure and ground state.", "The gap in r²SCAN is typically 20 to 30% too narrow, by our tests."], "caution": "Some of these results are doubtful; see the notes after them.", "structure": {"cell": {"a": 7.219, "b": 9.266, "c": 12.915}, "sites": [["Th", "8f", 0, 0.2072, 0.0725], ["P", "8f", 0, 0.1104, 0.3595], ["O", "4a", 0, 0, 0], ["O", "8f", 0, 0.0519, 0.6236], ["O", "8f", 0, 0.1462, 0.2448], ["O", "16g", 0.167, 0.1822, 0.416]], "relaxed_in": "r²SCAN", "starting_structure": "a calculated one from the Materials Project"}, "values": {"host_band_gap_eV": 6.95, "stable_charges": [1, -1], "transition_levels": [{"charges": "+1/-1", "above_valence_band_eV": 4.62, "below_conduction_band_eV": 2.33}]}, "ground_state": {"method": "r²SCAN", "program": "our DFT code", "energy_above_hull_meV_per_atom": 9, "magnetic_order": "none"}, "notes_on_the_results": {"notes": ["VASP then ran HSE06 on three of the defect's structures and on the perfect cell, with the atoms held. Those are the states that were stable in r²SCAN or might become so, and the hybrid hasn't tested any other charge. The valence-band top is the perfect cell's highest level, moved by r²SCAN's step from its k-point to the true top, and the gap of 7.0 eV is HSE06's by our DFT code. These values leave out spin–orbit coupling, which narrows the ground state's gap by 0.10 eV.", "As the Fermi level rises through the gap, the defect's charge goes from +1 to −1. (+1/−1) lies 4.62 eV above the valence-band top and 2.33 eV below the conduction-band bottom. It takes more than one electron at once (negative U), and there the charge 0 lies 1.25 eV higher.", "Counting from the valence-band top, the study from r²SCAN's energies, in the same gap, has (+1/−1) at 4.47 eV.", "At a charge of +1, it has 1 O at 0.99 Å. At a charge of −1, it has 2 Th at 2.29 to 2.37 Å and 2 O at 2.36 to 2.66 Å, and one O atom has moved 1.0 Å away from it.", "Much of the conduction-band bottom lies on Th, whose 5f levels r²SCAN misplaces, so the defect's levels are less sure than usual.", "HSE06 often makes so wide a gap too narrow, by a few tenths of an eV or, in the widest, by over 2 eV, so levels may lie further from one edge or both than is given, and one just inside the true gap may be missed."]}, "run_times": {"this_property": ["Our DFT code, r²SCAN single point (26 atoms, 24 k-points): 16 s on 4 vCPUs (Intel Xeon).", "Our DFT code, HSE06 single point (26 atoms, 16 k-points): 49 s on 16 vCPUs (AMD EPYC).", "Our DFT code, r²SCAN single point with band energies (26 atoms, 75 k-points, bands at 4 k-points): 6 s on 16 vCPUs (AMD EPYC).", "Our DFT code, r²SCAN DFPT Γ-point phonons, permittivity and Born charges with their ground state (26 atoms, 24 k-points, further k-points of its own for the field's response): 84 s on 16 vCPUs (Intel Xeon).", "pydefect, finite-size charge corrections, 13 runs: 2 to 3 s each on 4 vCPUs, summing to 28 s.", "Its runs, timed or not, include those on the perfect crystal, and the semilocal search for the defect's structures."]}}